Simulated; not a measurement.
{"title": "The residual resistivity of Ru2Al3 (Os2Al3 type) with F on sites of Ru, 6.0 for each 100 of all its sites, which is 15% of its Ru sites", "composition, at.%": {"Al": 60.0, "Ru": 34.0, "F": 6.0}, "the perfect crystal": "Ru2Al3 (Os2Al3 type), I4/mmm (139)", "series": ["The residual resistivity of Ru2Al3 (Os2Al3 type) with F on sites of Ru", "The residual resistivity of Ru2Al3 (Os2Al3 type) with defects, about 6 for each 100 of all the crystal's sites", "The residual resistivity of aluminides with F on sites of the other element, about 6 for each 100 of all the crystal's sites"], "method": "The Kubo–Greenwood formula, summed by our own script on the levels and velocities of plane-wave PAW DFT in VASP 6.6.1, in r²SCAN, PBEsol and LDA, all on structures that PBEsol relaxed at 520 eV on 2×2×2 k-points. Each method has one self-consistent run on each cell, on 8 other inequivalent k-points, at 400 eV, with a Gaussian smearing of 0.1 eV and the PBE PAW datasets F, Al and Ru. The runs have no spin, and no moments were tried. A periodic cell conducts perfectly by itself, so each one's conductivity, as a mean over directions, was summed with an added scattering rate η of 0.1 to 0.5 eV (a Lorentzian's half width), and fitted to 1/(ρ + aη) + cη. The result is the cells' mean ρ, and the extrapolation is our own. The atoms are at rest, so it leaves out phonons, as well as grain boundaries, surfaces, spin–orbit coupling and localisation beyond the cell.", "structures found by": "Three supercells of different shapes each had 120 Al and 80 Ru sites. In each, 12 random Ru atoms were replaced by F. Each cell was shaken and relaxed on the learned potential PET-MAD, and PBEsol then relaxed its atoms and its cell. The disorder is frozen in, and wasn't annealed. We didn't calculate whether the crystal would hold so much, or would hold it in this form, so a real film may instead have other defects, clusters or a second phase.", "our tests": "We compared about 680 of our results with about 3 defects for each 100 sites, in PBEsol, with the dilute limit by another method and program, which they needn't match exactly. In hosts with ample carriers, about 530 defects with no spin gave a median of 0.99 times that limit, with four fifths between 0.78 and 1.22 times, and all between 0.3 and 2.5. Another 70 weak scatterers, whose limit is under 5 µΩ·cm, gave 0.8 to 2.3 times, and 34 that were run with spin 0.2 to 1.9. In semimetals and other hosts with few carriers, 46 gave 0.1 to 3.3 times. That leaves out the cases that we call unresolved and ten whose guests lay in another place, and no larger amount was compared. The functionals share these errors, so their spread is no bound on them.", "lab check": "This method narrowly passed its lab check on crystals. r²SCAN (or PBEsol, for three with moments) was off by a factor of 1.32 on average, where our limit for passing is 1.35, against the measured residual resistivities of 21 crystals with 2 to 26% of vacancies or solutes. It gave 0.6 to 1.3 times the measured value, but 3.5 times for one nitride whose perfect crystal is unstable. It put in the right order all ten pairs that differ only in amount, and whose measured values differ by over 20%. None had interstitials or exchanged atoms, and none was of NiAl, TiN, Ru, Mo, Rh or Ir.", "doubts": ["Some of these results are doubtful; see the notes after them."], "results": {"r²SCAN": {"the residual resistivity, in µΩ·cm": 185, "the same from each cell alone, µΩ·cm": [211, 176, 169], "the same from η of 0.2 to 0.6 eV, µΩ·cm": 193, "the same for the perfect crystal, which should give zero, µΩ·cm": 1.3, "states at the Fermi level, per eV and atom": 0.26, "the perfect crystal's states there": 0.24}, "PBEsol": {"the residual resistivity, in µΩ·cm": 173, "the same from each cell alone, µΩ·cm": [195, 167, 156], "the same from η of 0.2 to 0.6 eV, µΩ·cm": 181, "the same for the perfect crystal, which should give zero, µΩ·cm": 1.5, "states at the Fermi level, per eV and atom": 0.28, "the perfect crystal's states there": 0.26}, "LDA": {"the residual resistivity, in µΩ·cm": 172, "the same from each cell alone, µΩ·cm": [194, 166, 155], "the same from η of 0.2 to 0.6 eV, µΩ·cm": 180, "the same for the perfect crystal, which should give zero, µΩ·cm": 1.5, "states at the Fermi level, per eV and atom": 0.28, "the perfect crystal's states there": 0.26}}, "the methods' range, as % of their mean": 7, "the resistivity over the number of defects for each 100 of all the sites, µΩ·cm": {"r²SCAN": 31, "PBEsol": 29, "LDA": 29}, "each element's rough share of the states at the Fermi level within the atoms' spheres, in r²SCAN, %": {"Al": 11, "Ru": 88, "F": 1}, "the relaxed cells, in PBEsol": {"density, g/cm³": 6.25, "the perfect crystal's density, g/cm³": 6.97, "swelling over the perfect crystal with as many sites, % by volume (unsure by 0.5 points or more)": 1.9, "the largest principal strain of any cell against the perfect crystal, at equal volumes, % (unsure by up to 2 points)": 0.5, "rms move of the atoms from their sites, Å": 0.36, "shortest and typical distance from an atom of the first element to the nearest of the second, Å": {"F–F": [2.26, 2.84], "F–Ru": [2.22, 3.31], "F–Al": [1.8, 1.87], "Ru–Ru": [2.92, 3.02], "Ru–Al": [2.36, 2.47], "Al–Al": [2.51, 2.68]}}, "the first cell": {"vectors, Å": [[12.336, -6.181, 0.005], [-6.174, -12.374, -0.014], [-0.011, -0.01, -14.403]], "atoms, Å": [["F", -1.67, -13.95, -11.63], ["F", 3.54, -15.49, -7.76], ["F", 4.67, -13.92, -11.61], ["F", 1.78, -8.72, -2.88], ["F", 2.68, -10.73, -1.41], ["F", -3.1, -9.3, -10.07], ["F", 1.55, -6.32, -14.11], ["F", 1.54, -8.92, -0.23], ["F", 3.96, -9.25, -4.97], ["F", 6.25, -9.26, -4.35], ["F", 10.82, -7.21, -13.85], ["F", 1.52, -5.24, -11.74], ["Al", 4.65, -17.09, -7.2], ["Al", 4.59, -17.0, -10.01], ["Al", 4.65, -17.04, -4.41], ["Al", -1.56, -13.94, -7.18], ["Al", -1.57, -13.98, -9.79], ["Al", -1.52, -13.9, -4.43], ["Al", 1.44, -13.94, -7.26], ["Al", 1.58, -14.03, -10.01], ["Al", 1.5, -13.89, -4.43], ["Al", 3.08, -15.54, -0.11], ["Al", 3.04, -15.48, -2.87], ["Al", 3.07, -15.51, -11.79], ["Al", 4.7, -13.93, -7.16], ["Al", 4.46, -14.11, -9.74], ["Al", 4.62, -13.89, -4.39], ["Al", 6.18, -15.46, -0.05], ["Al", 6.17, -15.48, -2.84], ["Al", 6.22, -15.51, -11.63], ["Al", 7.69, -13.88, -7.22], ["Al", 7.65, -13.89, -10.02], ["Al", 7.65, -13.89, -4.43], ["Al", -4.66, -10.91, -7.2], ["Al", -4.66, -10.91, -9.99], ["Al", -4.64, -10.85, -4.45], ["Al", -3.07, -12.33, -0.05], ["Al", -3.12, -12.4, -2.82], ["Al", -3.15, -12.33, -11.64], ["Al", -1.57, -10.89, -7.27], ["Al", -1.5, -10.9, -10.05], ["Al", -1.57, -10.9, -4.46], ["Al", 0.01, -12.34, -0.03], ["Al", 0.08, -12.32, -2.75], ["Al", 0.05, -12.42, -11.62], ["Al", 1.51, -10.87, -7.31], ["Al", 1.51, -10.78, -10.06], ["Al", 1.56, -10.94, -4.67], ["Al", 3.21, -12.54, -14.25], ["Al", 3.0, -12.34, -2.68], ["Al", 3.02, -12.4, -11.56], ["Al", 4.62, -10.94, -7.34], ["Al", 4.61, -10.84, -10.07], ["Al", 4.41, -11.01, -4.55], ["Al", 6.12, -12.33, -0.02], ["Al", 6.08, -12.25, -2.76], ["Al", 6.13, -12.41, -11.66], ["Al", 7.68, -10.87, -7.22], ["Al", 7.71, -10.84, -10.01], ["Al", 7.68, -10.84, -4.48], ["Al", -3.14, -9.3, -0.13], ["Al", -3.13, -9.28, -2.88], ["Al", -3.11, -9.32, -11.91], ["Al", -1.56, -7.72, -7.21], ["Al", -1.58, -7.8, -9.93], ["Al", -1.57, -7.73, -4.45], ["Al", -0.25, -9.26, -0.06], ["Al", -0.13, -9.33, -2.92], ["Al", 0.01, -9.19, -11.67], ["Al", 1.52, -7.71, -7.27], ["Al", 1.51, -7.72, -9.91], ["Al", 1.59, -7.82, -4.7], ["Al", 3.31, -9.11, -14.25], ["Al", 3.48, -9.53, -2.48], ["Al", 3.0, -9.14, -11.61], ["Al", 4.65, -7.63, -7.28], ["Al", 4.68, -7.74, -10.0], ["Al", 4.62, -7.61, -4.41], ["Al", 6.23, -9.3, -14.31], ["Al", 6.16, -9.38, -2.5], ["Al", 6.22, -9.27, -11.58], ["Al", 7.68, -7.72, -7.2], ["Al", 7.75, -7.74, -9.97], ["Al", 7.7, -7.75, -4.48], ["Al", 9.22, -9.35, -0.04], ["Al", 9.22, -9.31, -2.86], ["Al", 9.27, -9.23, -11.69], ["Al", 10.8, -7.73, -7.16], ["Al", 10.77, -7.77, -9.88], ["Al", 10.78, -7.75, -4.39], ["Al", 9.21, -12.38, -0.04], ["Al", 9.23, -12.37, -2.85], ["Al", -3.11, -6.23, -11.59], ["Al", -1.55, -4.68, -7.21], ["Al", -1.56, -4.57, -10.02], ["Al", -1.55, -4.66, -4.43], ["Al", -0.25, -6.21, -0.06], ["Al", -0.03, -6.22, -2.83], ["Al", -0.18, -6.23, -11.59], ["Al", 1.51, -4.67, -7.15], ["Al", 1.48, -4.63, -9.84], ["Al", 1.56, -4.67, -4.38], ["Al", 3.36, -6.17, -14.39], ["Al", 3.11, -6.23, -2.76], ["Al", 3.21, -6.21, -11.57], ["Al", 4.63, -4.65, -7.22], ["Al", 4.6, -4.59, -10.03], ["Al", 4.63, -4.62, -4.4], ["Al", 6.24, -6.16, -0.02], ["Al", 6.22, -6.21, -2.82], ["Al", 6.27, -6.14, -11.54], ["Al", 7.65, -4.71, -7.16], ["Al", 7.87, -4.58, -9.86], ["Al", 7.68, -4.65, -4.41], ["Al", 9.23, -6.18, -0.07], ["Al", 9.23, -6.19, -2.84], ["Al", 9.28, -6.22, -11.61], ["Al", 0.04, -3.22, -0.09], ["Al", 0.02, -3.09, -2.87], ["Al", -0.24, -2.9, -11.84], ["Al", 1.53, -1.56, -7.21], ["Al", 1.52, -1.65, -10.06], ["Al", 1.56, -1.56, -4.45], ["Al", 3.11, -3.14, -0.07], ["Al", 3.09, -3.06, -2.83], ["Al", 3.11, -3.08, -11.82], ["Al", 6.18, -3.16, -0.04], ["Al", 0.02, -15.45, -2.82], ["Al", 6.31, -3.22, -11.6], ["Al", -6.13, -12.33, -0.11], ["Al", -6.14, -12.39, -2.85], ["Al", 12.29, -6.24, -11.6], ["Ru", 4.65, -17.01, -12.91], ["Ru", 4.63, -17.02, -1.57], ["Ru", -1.52, -13.9, -1.56], ["Ru", 1.51, -13.97, -12.95], ["Ru", 1.53, -13.93, -1.47], ["Ru", 3.07, -15.47, -5.53], ["Ru", 4.59, -13.92, -1.58], ["Ru", 6.16, -15.48, -5.72], ["Ru", 6.23, -15.5, -8.75], ["Ru", 7.68, -13.92, -12.94], ["Ru", 7.64, -13.89, -1.56], ["Ru", -4.68, -10.88, -12.97], ["Ru", -4.63, -10.82, -1.59], ["Ru", -3.1, -12.39, -5.73], ["Ru", -3.12, -12.41, -8.77], ["Ru", -1.5, -10.86, -12.91], ["Ru", -1.54, -10.83, -1.59], ["Ru", -0.03, -12.4, -5.78], ["Ru", 0.0, -12.4, -8.8], ["Ru", 1.55, -10.87, -12.78], ["Ru", 3.05, -12.5, -5.89], ["Ru", 3.04, -12.35, -8.83], ["Ru", 4.57, -10.78, -12.81], ["Ru", 6.11, -12.35, -5.71], ["Ru", 6.13, -12.42, -8.76], ["Ru", 7.67, -10.85, -12.87], ["Ru", 7.73, -10.86, -1.52], ["Ru", -3.11, -9.3, -5.7], ["Ru", -1.58, -7.74, -12.95], ["Ru", -1.58, -7.76, -1.61], ["Ru", -0.02, -9.33, -5.72], ["Ru", 0.0, -9.31, -8.71], ["Ru", 3.11, -9.26, -8.74], ["Ru", 4.7, -7.7, -12.82], ["Ru", 4.7, -7.73, -1.5], ["Ru", 6.15, -9.31, -8.72], ["Ru", 7.71, -7.73, -12.88], ["Ru", 7.76, -7.76, -1.49], ["Ru", 9.26, -9.3, -5.7], ["Ru", 9.21, -9.3, -8.66], ["Ru", 10.8, -7.75, -1.69], ["Ru", 9.22, -12.39, -5.71], ["Ru", 9.23, -12.38, -8.76], ["Ru", -1.61, -4.67, -12.92], ["Ru", -1.53, -4.64, -1.58], ["Ru", 0.0, -6.22, -5.68], ["Ru", -0.05, -6.19, -8.74], ["Ru", 1.56, -4.64, -1.71], ["Ru", 3.08, -6.18, -5.71], ["Ru", 3.09, -6.18, -8.76], ["Ru", 4.7, -4.65, -12.88], ["Ru", 4.63, -4.62, -1.55], ["Ru", 6.14, -6.19, -5.69], ["Ru", 6.19, -6.17, -8.76], ["Ru", 7.78, -4.69, -12.98], ["Ru", 7.71, -4.66, -1.58], ["Ru", 9.24, -6.18, -5.68], ["Ru", 9.26, -6.21, -8.69], ["Ru", 0.02, -3.12, -5.66], ["Ru", -0.02, -3.11, -8.66], ["Ru", 1.53, -1.56, -12.93], ["Ru", 1.55, -1.56, -1.46], ["Ru", 3.1, -3.1, -5.67], ["Ru", 3.04, -3.14, -8.68], ["Ru", 0.0, -15.46, -5.7], ["Ru", 6.17, -3.13, -8.73], ["Ru", 0.0, -0.04, -5.66], ["Ru", -0.01, -0.02, -8.72]]}, "notes_on_the_results": {"doubts": ["In the relaxation up to 13 of a cell's atoms on sites moved by over 0.6 Å, so many of its defects may have changed their form, and the name says only how they began.", "A relaxation stopped early, with forces of up to 0.26 eV/Å and pressures of up to 0.3 GPa."]}, "run_times": ["relaxations with the learned potential PET-MAD, and not DFT, 4 runs (200 atoms): 22 to 82 s each on 4 vCPUs (AMD EPYC, Intel Xeon).", "PBEsol relaxation, in VASP, 9 runs (200 atoms): 534 to 11,617 s each on 32 vCPUs (AMD EPYC, Intel Xeon).", "r²SCAN single point with optical matrix elements, in VASP, 6 runs (200 atoms): 723 to 2,449 s each on 32 vCPUs (AMD EPYC, Intel Xeon).", "PBEsol single point with optical matrix elements, in VASP, 6 runs (200 atoms): 829 to 2,497 s each on 32 vCPUs (AMD EPYC, Intel Xeon).", "LDA single point with optical matrix elements, in VASP, 6 runs (200 atoms): 675 to 1,398 s each on 32 vCPUs (AMD EPYC, Intel Xeon)."]}